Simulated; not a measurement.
{"formula": "HgCdS2", "space_group": "P-4m2", "property": "lattice thermal conductivity", "of": {"temperature_K": 600}, "method": {"name": "the phonons' Boltzmann equation with three-phonon, four-phonon and isotope scattering, and wave-like tunnelling between branches, on forces from r²SCAN+rVV10", "program": "The DFT code, phono3py 4.13 and FourPhonon 1.3, with our own scripts for the force constants", "known_error": "In our tests near 300 K, some in PBEsol, crystals that were too anharmonic for this method or had imaginary modes came out at 0.3 to 4 times the measured value."}, "notes": ["Hg and Cd are ordered here on sites with like surroundings, over which a real sample may mix them at random. The conductivity is the ordered model's. Scattering by disorder is left out, so the disordered alloy's may be several times lower, above all where it mixes unlike masses.", "Wavevectors q are in the reciprocal axes of the conventional cell.", "The values leave out spin–orbit coupling.", "The remaining notes are on the crystal's structure and ground state.", "Without spin–orbit coupling, a narrow gap in r²SCAN+rVV10 of a compound of Sb, Te, Hg or Tl can be too wide as well as too narrow."], "caution": "Some of these results are doubtful; see the notes after them.", "values": {"conductivity_W_per_m_K": null}, "structure": {"cell": {"a": 4.16, "c": 5.85}, "sites": [["Hg", "1a", 0, 0, 0], ["Cd", "1c", 0.5, 0.5, 0.5], ["S", "2g", 0, 0.5, 0.2533]], "relaxed_in": "r²SCAN+rVV10", "starting_structure": "a calculated one from the Open Quantum Materials Database"}, "ground_state": {"method": "r²SCAN+rVV10", "program": "dft", "energy_above_hull_meV_per_atom": 26, "magnetic_order": "none"}, "notes_on_the_results": {"notes": ["The conductivity isn't settled, since in displacements as large as thermal motion's at 600 K the cubic forces are 35.0% of the harmonic ones, and we trust force constants of the lattice at rest only up to 30%. The fitted force constants give no imaginary phonon.", "Its phonons' widths are on average 15.6% of their frequencies, counting none as over 100%, where we trust this perturbation theory only up to 8%. Without four-phonon scattering, whose calculated rates are unsure once they are so high, the mean width would be 6.3%. The solution itself came to 0.49 W/(m K), as a mean over directions. That and the figures below may be far off, and count as no values. In our tests, crystals that were too anharmonic mostly came out at 0.4 to 0.9 times their measured conductivities, but CuI at 4 times. The force constants were fitted to the forces in 128 randomly displaced supercells, with Born charges found by perturbation theory with r²SCAN.", "By direction, the solution came to 0.55 W/(m K) in the plane of a and b, and 0.36 along c.", "The heat capacity is 1.61 MJ/(m³ K). In displacements as large as classical thermal motion's, the cubic forces are 35% of the harmonic ones. The strongest bonds set that figure, which says little of a loosely held atom. Over all the modes, most of which carry little heat, the phonons' widths are on average 15.6% of their frequencies, and would be 6.3% without four-phonon scattering. Four-phonon collisions make 56% of the scattering of those that carry the heat.", "Half of the heat is carried by phonons below 55 cm⁻¹, and nine tenths below 116, in a spectrum that reaches 299 and whose widest gap runs from 126 to 200. Half is carried by free paths of over 2.1 nm, in modes that hold 3.8% of the heat capacity. Half is carried by phonons that are faster than 1.5 km/s, and half by those that live longer than 1.3 ps. These medians follow whichever modes still carry the heat, so more scattering can raise them.", "By frequency, in steps of 25 cm⁻¹ from zero, the shares of the heat are 24, 21, 20, 15, 13, 0, 0, 0, 1 and 3%, with 4% above 250. By branch, counted from the lowest at each wavevector, the first 6 carry 10, 17, 7, 16, 39 and 4%, and the other 6 together 8%.", "These are the 8 modes with the largest shares of the heat on this mesh of 3,757 wavevectors, each with its number of equivalent wavevectors, its frequency, speed and lifetime, and their joint share: branch 2 at q = (1/17, 0, 0), ×4, 10 cm⁻¹, 2.1 km/s, 30 ps, 3.4%; branch 1 at q = (1/17, 0, 1/13), ×8, 8 cm⁻¹, 1.5 km/s, 17 ps, 1.6%; branch 3 at q = (1/17, 0, 0), ×4, 17 cm⁻¹, 3.4 km/s, 5.2 ps, 1.5%; branch 1 at q = (1/17, 0, 0), ×4, 5 cm⁻¹, 1.0 km/s, 47 ps, 1.3%; branch 2 at q = (1/17, 0, 1/13), ×8, 8 cm⁻¹, 1.2 km/s, 14 ps, 1.0%; branch 2 at q = (2/17, 0, 1/13), ×8, 14 cm⁻¹, 2.1 km/s, 6.6 ps, 1.0%; branch 5 at q = (3/17, 1/17, 1/13), ×16, 61 cm⁻¹, 3.0 km/s, 1.5 ps, 0.9%; branch 2 at q = (1/17, 1/17, 0), ×4, 12 cm⁻¹, 1.5 km/s, 15 ps, 0.8%. The modes nearest Γ also stand for the longer waves that the mesh misses, so their shares, and those of the lowest frequencies, depend on the mesh. The four-phonon rates are sampled at random, so the lifetime and share of a mode that is scattered mostly that way can be far off.", "It would be 161% higher without four-phonon scattering, the same with one isotope of each element, and 1% lower by relaxation times, which treat every collision as resisting the flow. The rise without four-phonon scattering is more than those collisions' share suggests, partly since it rests on modes with little other scattering, which are sampled coarsely. Tunnelling between modes gives 34% of it, or 0.17 W/(m K), which is left out of the shares of the heat above. Our own correction for the longest sound waves, which phono3py's mesh samples poorly, gives 4% of the conductivity. In grains of 100 nm, whose walls scatter every phonon, it is 0.47 W/(m K), or 96% as much. That includes 0.17 W/(m K) of tunnelling, which was calculated again with the walls' scattering added to the modes' widths. Of the heat in those grains, tunnelling aside, half is carried below 56 cm⁻¹ and nine tenths below 117, and the lowest three branches carry 31%. With tunnelling, the conductivity within such a grain is 0.53 W/(m K) along a, 0.53 along b and 0.35 along c. Tunnelling isn't calculated again for the mean values without four-phonon scattering and with one isotope of each element, but is held at 0.17 W/(m K).", "By the fitted force constants, the lowest optical mode at Γ is 28 cm⁻¹, moving the atoms mostly perpendicular to c, with 50% of its kinetic energy on Cd, 39% on Hg and 11% on S; and the lowest mode of the waves that double the cell, at M, is 14 cm⁻¹, moving the atoms mostly along c, with 94% of its kinetic energy on Hg. Under 40 cm⁻¹ the fit can be off by tens of cm⁻¹, and can hide a weak instability. A mode can be low because its atoms are heavy, so these shares needn't show which atom is held most loosely.", "At 600 K its phonons are strongly damped. Heat then also shifts their frequencies, which is left out, and can change the value by a third or more.", "A separate calculation of its harmonic spectrum, by frozen waves, found no imaginary mode at its own wavevectors."]}, "run_times": {"this_property": ["Drawing of randomly displaced supercells: 1 s on 4 vCPUs (AMD EPYC).", "r²SCAN+rVV10 single point, 40 runs: from 7 s (32 atoms, 2×2×2 k-mesh) to 26 s (32 atoms, 3×3×3 k-mesh) on 16 vCPUs (AMD EPYC), summing to 7.1 min.", "r²SCAN+rVV10 single point, 92 runs: from 9 s (16 atoms, 2×2×2 k-mesh) to 26 s (28 atoms, 9 k-points) on 4 vCPUs, summing to 28 min.", "r²SCAN DFPT permittivity and Born charges with their ground state (4 atoms, 392 k-points, further k-points of its own for the field's response): 48 s on 4 vCPUs (AMD EPYC).", "phono3py and FourPhonon, phonon Boltzmann transport with three-phonon scattering and randomly sampled four-phonon processes, after a fit of force constants to given forces (4 atoms, 3,757 three-phonon q-points): 2.1 min on 16 vCPUs (Intel Xeon).", "Together these used 4.4 vCPU-hours."]}}